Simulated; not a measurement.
{"formula": "Cu2FeSiSe4", "space_group": "I-42m", "property": "lattice thermal conductivity", "of": {"temperature_K": 600}, "method": {"name": "the phonons' Boltzmann equation with three-phonon, four-phonon and isotope scattering but none by spins, and wave-like tunnelling between branches, on forces from r²SCAN", "program": "The DFT code, phono3py 4.13 and FourPhonon 1.3, with our own scripts for the force constants", "known_error": "In our test of r²SCAN near 300 K on 7 crystals with such strongly damped phonons, it was typically a factor of 1.4 from the measured value, and mostly too low. None of those was a metal or a magnet, or held hydrogen."}, "notes": ["The crystal is taken as perfectly ordered, and any mixing of its elements on one kind of site, as in a solid solution, would usually lower the conductivity, and greatly if their masses differ widely.", "The conductivity is a mean over directions, for the perfect lattice as it is at 0 K, whether or not that survives to this temperature.", "The force constants were fitted to the forces in 68 randomly displaced supercells, with Born charges found by perturbation theory with PBEsol+U, on the crystal as relaxed in that, with a U of 3.5 eV on Fe.", "The strongest bonds set the cubic forces' share, which says little of a loosely held atom.", "The carriers' medians are weighted by the heat that each mode carries, and that of the free path needn't be the product of the other two. These medians follow whichever modes still carry the heat, so more scattering can raise them.", "Branches are counted from the lowest at each wavevector.", "The phonons' mesh has 1,210 wavevectors, and a listed mode's share of the heat is that of all its equivalent wavevectors together. The modes nearest Γ also stand for the longer waves that the mesh misses, so their shares, and those of the lowest frequencies, depend on the mesh. The four-phonon rates are sampled at random, so the lifetime and share of a mode that is scattered mostly that way can be far off.", "Tunnelling between branches is in the conductivity, and is left out of the shares of the heat and of the medians.", "The grains' walls are taken to scatter every phonon. The values by axis within one grain have the bulk crystal's tunnelling.", "The heat capacity and the diffusivity too are the vibrations' alone.", "Wavevectors q are in the reciprocal axes of the conventional cell.", "The remaining notes are on the crystal's structure and ground state.", "r²SCAN can choose the wrong magnetic order, or give one to a crystal that really has none."], "caution": "Some of these results are doubtful; see the notes after them.", "structure": {"cell": {"a": 5.563, "c": 10.885}, "sites": [["Cu", "4d", 0, 0.5, 0.25], ["Fe", "2a", 0, 0, 0], ["Si", "2b", 0, 0, 0.5], ["Se", "8i", 0.2384, 0.2384, 0.3758]], "relaxed_in": "r²SCAN", "starting_structure": "a calculated one from the Materials Project"}, "values": {"conductivity_W_per_m_K": 2.7, "conductivity_by_axis_W_per_m_K": {"a": 2.8, "b": 2.8, "c": 2.5}, "isotopically_pure_conductivity_W_per_m_K": 2.7, "conductivity_in_100_nm_grains_W_per_m_K": 1.6, "conductivity_by_axis_within_one_100_nm_grain_W_per_m_K": {"a": 1.7, "b": 1.7, "c": 1.4}, "frequency_below_which_heat_is_carried_in_100_nm_grains_cm-1": {"50%": 43, "90%": 103}, "percent_of_heat_by_the_lowest_three_branches_in_100_nm_grains": 75, "lattice_thermal_diffusivity_mm2_per_s": 1.4, "isochoric_heat_capacity_MJ_per_m3_K": 1.93, "heat_carriers": {"median_free_path_nm": 62, "median_speed_km_per_s": 2.3, "median_lifetime_ps": 23, "percent_of_heat_capacity_that_carries_half_the_heat": 0.36}, "frequency_below_which_heat_is_carried_cm-1": {"50%": 31, "90%": 81}, "percent_of_heat_by_frequency_cm-1": {"0 to 20": 20, "20 to 40": 46, "40 to 60": 18, "60 to 80": 6, "80 to 100": 4, "100 to 120": 2, "over 120": 4}, "percent_of_heat_by_branch": {"1": 33, "2": 31, "3": 22, "4": 1, "5": 2, "6": 3, "7 to 24": 8}, "modes_that_carry_the_most_heat": [{"branch": 3, "at": "q = (1/11, 0, 0)", "equivalent_wavevectors": 4, "frequency_cm-1": 23, "speed_km_per_s": 4.2, "lifetime_ps": 59, "percent_of_heat": 5.8}, {"branch": 2, "at": "q = (1/11, 0, 0)", "equivalent_wavevectors": 4, "frequency_cm-1": 15, "speed_km_per_s": 2.7, "lifetime_ps": 130, "percent_of_heat": 5.2}, {"branch": 1, "at": "q = (1/11, 0, 0)", "equivalent_wavevectors": 4, "frequency_cm-1": 14, "speed_km_per_s": 2.6, "lifetime_ps": 120, "percent_of_heat": 4.6}, {"branch": 3, "at": "q = (1/11, 0, 1/5)", "equivalent_wavevectors": 8, "frequency_cm-1": 38, "speed_km_per_s": 4.4, "lifetime_ps": 21, "percent_of_heat": 4.2}, {"branch": 1, "at": "q = (1/11, 0, 1/5)", "equivalent_wavevectors": 8, "frequency_cm-1": 15, "speed_km_per_s": 1.9, "lifetime_ps": 110, "percent_of_heat": 4.1}, {"branch": 2, "at": "q = (1/11, 0, 1/5)", "equivalent_wavevectors": 8, "frequency_cm-1": 23, "speed_km_per_s": 2.6, "lifetime_ps": 44, "percent_of_heat": 3.2}, {"branch": 2, "at": "q = (1/11, 1/11, 1/5)", "equivalent_wavevectors": 8, "frequency_cm-1": 21, "speed_km_per_s": 2.0, "lifetime_ps": 72, "percent_of_heat": 2.6}, {"branch": 2, "at": "q = (0, 0, 1/5)", "equivalent_wavevectors": 2, "frequency_cm-1": 16, "speed_km_per_s": 2.6, "lifetime_ps": 110, "percent_of_heat": 2.4}], "heat_capacity_weighted_anharmonic_linewidth_percent_of_frequency": 4.7, "that_linewidth_without_four_phonon_scattering_percent": 2.8, "cubic_forces_at_classical_thermal_displacements_percent_of_harmonic": 29, "four_phonon_percent_of_heat_carrying_phonons_scattering": 25, "tunnelling_percent_of_conductivity": 6}, "ground_state": {"method": "r²SCAN", "program": "dft", "energy_above_hull_meV_per_atom": 19, "magnetic_order": "antiferromagnetic"}, "notes_on_the_results": {"notes": ["The forces are those of the antiferromagnetic state that was calculated, at 0 K. Its spins then have less symmetry than the crystal, so the fit averages the force constants over their domains, and misses the harmonic forces by 0.9%. Heat that the spins carry is left out, and so is their scattering of phonons. That scattering would lower the lattice's part, above all where the spins are disordered. In our test at 300 K, MnF₂, MnO and MnTe, and NiO and Fe₂O₃ with a U, came out at 0.7 to 1.4 times their measured conductivities, but Cr₂O₃ at 3.4 times.", "The conductivity would be 33% higher without four-phonon scattering, and 1% lower in the relaxation-time approximation.", "Our own correction for the longest sound waves, which phono3py's mesh samples poorly, gives 16% of the conductivity.", "Tunnelling isn't calculated again for the mean values without four-phonon scattering, with one isotope of each element and in grains, but is held at 0.16 W/(m K).", "By the fitted force constants, the lowest optical mode at Γ is 69 cm⁻¹, moving the atoms mostly perpendicular to c, with 46% of its kinetic energy on Se, 32% on Cu and 21% on Fe; and the lowest mode of the waves that double the cell, at q = (1/2, 1/2, 0), is 50 cm⁻¹, moving the atoms mostly perpendicular to c, with 55% of its kinetic energy on Cu and 45% on Se.", "At 600 K its phonons are strongly damped. Heat then also shifts their frequencies, which is left out, and can change the value by a third or more.", "A separate calculation of its harmonic spectrum, by frozen waves, found no imaginary mode at its own wavevectors.", "The remaining notes are on the crystal's structure and ground state.", "Without a U, the gap in r²SCAN of a compound with moments on an open d shell can be several times too narrow."]}, "run_times": {"this_property": ["Drawing of randomly displaced supercells: 1 s on 4 vCPUs (Intel Xeon).", "r²SCAN single point, 72 runs (spin-polarised): from 33 s (48 atoms, 6 k-points) to 2.8 min (80 atoms, 12 k-points) on 16 vCPUs (AMD EPYC), summing to 92 min.", "PBEsol+U single point, 4 runs (16 atoms, spin-polarised): from 10 s (24 k-points, light settings) to 32 s (30 k-points) on 4 vCPUs (AMD EPYC), summing to 71 s.", "PBEsol+U single point, 2 runs (16 atoms, spin-polarised): 16 s (120 k-points) and 30 s (160 k-points) on 16 vCPUs (AMD EPYC).", "PBEsol+U search for the lowest filling of the orbitals, 2 runs (16 atoms, spin-polarised, light settings): 26 s (12 k-points) and 43 s (15 k-points) on 4 vCPUs (AMD EPYC).", "PBEsol+U relaxation (16 atoms, 64 k-points, spin-polarised, 5 steps): 21 s on 16 vCPUs (AMD EPYC).", "PBEsol+U single point with band energies, 2 runs (16 atoms, 120 k-points, spin-polarised): 22 s (bands at 20 k-points) and 66 s (bands at 141 k-points) on 16 vCPUs (AMD EPYC).", "PBEsol+U DFPT permittivity and Born charges with their ground state, 2 runs (16 atoms, spin-polarised): 8.0 min (81 k-points, 160-point k-mesh for the field's response in a reduced basis) and 3.7 h (288 k-points) on 32 vCPUs.", "phono3py and FourPhonon, phonon Boltzmann transport with three-phonon scattering and randomly sampled four-phonon processes, after a fit of force constants to given forces (8 atoms, 1,210 three-phonon q-points): 3.5 min on 16 vCPUs (AMD EPYC).", "Together these used 149 vCPU-hours."]}}